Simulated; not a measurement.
{"formula": "GdAl22O34", "space_group": "P-1", "property": "surface energy and band edges", "of": {"face": "(0 0 1)", "terminations": ["GdO2, with 2 Al at 1.67 Å beneath it as cut", "2 Al, with 8 O at 0.69 Å beneath it as cut"]}, "method": {"name": "r²SCAN on a slab, with HSE06 for the band edges that are marked so", "program": "dft", "known_error": "Magnets with a gap are untested, and on ten faces of other crystals ionisation energies were on average 0.8 eV too low in r²SCAN and 0.4 eV off in HSE06, and up to 1.7 and 1.1 too low."}, "notes": ["The cut parts groups that share a corner in the crystal, and leaves the bridging O on only one of them. Such a face may bond again in a way that wasn't found, and lie much lower.", "The slab was started in the crystal's magnetic order, and no other was tried at the face.", "The moments are sizes, for each element's outermost atoms, however deep those lie. Each is within a sphere whose radius is about 0.4 of its atom's shortest bond, so a change in that bond at the face changes the value by that alone.", "The cut breaks 5.5 Gd–O (2.81 to 2.82 Å) and 3.7 Al–O (1.72 Å) bonds per nm², for the two new faces together.", "The slab's two sides differ, so its energy and stress are their means, and any pair of numbers is in the order of the terminations.", "The slab's atoms weren't shaken in DFT, so any distortion that orders the orbitals at the face may have been missed. In our tests with a U on six faces whose ions have a choice of orbitals, shaking lowered two surface energies, by 12 and 23%.", "The slab is bare and stoichiometric. A learned potential (PET-OMat, with Tb for Gd) chose its cut and starting positions, from which r²SCAN relaxed it, with its middle held. A reconstruction may have been missed.", "The remaining notes are on the crystal's structure and ground state.", "r²SCAN can choose the wrong magnetic order, or give one to a crystal that really has none."], "caution": "Some of these results are doubtful; see the notes after them.", "structure": {"cell": {"a": 5.592, "b": 9.711, "c": 11.664, "alpha": 97.9, "beta": 103.56, "gamma": 90.2}, "sites": [["Gd", "1a", 0, 0, 0], ["Al", "1b", 0, 0, 0.5], ["Al", "1h", 0.5, 0.5, 0.5], ["Al", "2i", 0.0243, 0.674, 0.5489], ["Al", "2i", 0.104, 0.2034, 0.718], ["Al", "2i", 0.1444, 0.5485, 0.2837], ["Al", "2i", 0.1543, 0.0509, 0.2946], ["Al", "2i", 0.1704, 0.7231, 0.8505], ["Al", "2i", 0.3298, 0.775, 0.1472], ["Al", "2i", 0.3533, 0.4511, 0.7168], ["Al", "2i", 0.3553, 0.9511, 0.7165], ["Al", "2i", 0.3966, 0.2979, 0.2855], ["Al", "2i", 0.4757, 0.8241, 0.4472], ["O", "2i", 0.0444, 0.8597, 0.5983], ["O", "2i", 0.055, 0.3508, 0.6126], ["O", "2i", 0.1116, 0.7027, 0.2106], ["O", "2i", 0.1121, 0.1963, 0.2076], ["O", "2i", 0.1321, 0.0442, 0.7882], ["O", "2i", 0.1418, 0.5464, 0.7925], ["O", "2i", 0.1878, 0.907, 0.4002], ["O", "2i", 0.2112, 0.7873, 0.9991], ["O", "2i", 0.2156, 0.4037, 0.3992], ["O", "2i", 0.2845, 0.0939, 0.604], ["O", "2i", 0.312, 0.5943, 0.5985], ["O", "2i", 0.3522, 0.9566, 0.2066], ["O", "2i", 0.3621, 0.4527, 0.2158], ["O", "2i", 0.3898, 0.2979, 0.794], ["O", "2i", 0.3891, 0.7967, 0.7874], ["O", "2i", 0.4481, 0.1482, 0.3913], ["O", "2i", 0.4529, 0.6402, 0.3996]], "relaxed_in": "r²SCAN", "starting_structure": "a calculated one from the Materials Project", "slab": {"atoms": 228, "thickness_A": 22.4, "surface_cell": {"a": 11.19, "b": 11.18, "gamma": 119.8}}}, "values": {"mean_surface_energy_J_per_m2": 0.91, "ionisation_energy_eV": [3.11, 3.15], "electron_affinity_eV": [2.8, 2.84], "ionisation_energy_hse06_eV": [3.24, 3.28], "electron_affinity_hse06_eV": [1.76, 1.79], "mean_tensile_surface_stress_averaged_over_directions_N_per_m": 0.3, "outer_atoms_move_out_from_slab_middle_A": [{"O": -0.03, "Gd": -0.35}, {"Al": {"least": -0.3, "greatest": 0.12}}], "moment_within_spheres_of_topmost_atoms_μB": [{"Gd": 6.77}, {"Gd": 7.13}], "their_moment_within_spheres_in_the_crystal_μB": [{"Gd": 7.13}, {"Gd": 7.13}]}, "ground_state": {"method": "r²SCAN", "program": "dft", "energy_above_hull_meV_per_atom": 62, "magnetic_order": "antiferromagnetic"}, "notes_on_the_results": {"notes": ["Relaxing moves Gd atoms by up to 1.1 Å, so the values are of a face that has rearranged, and may no longer end as it was cut.", "Another cut of this face gives 0.93 J/m².", "The remaining notes are on the crystal's structure and ground state.", "In r²SCAN, a gap as narrow as this crystal's is often half the real one, or less."]}, "run_times": {"this_property": ["The learned potential PET-OMat, first guess at the structure, which DFT may not use (114 atoms): 34 s on 4 vCPUs (AMD EPYC).", "The learned potential PET-OMat, screening and relaxations of candidate slabs, 2 runs: 9 s (at most 96 atoms) and 6.1 min (at most 200 atoms, 1 face) on 16 vCPUs (AMD EPYC).", "r²SCAN single point, 9 runs (spin-polarised): from 37 s (114 atoms, 4 k-points, cell with vacuum) to 25 min (228 atoms, 9 k-points, cell with vacuum) on 16 vCPUs, summing to 70 min.", "r²SCAN single point (228 atoms, 25 k-points, spin-polarised, cell with vacuum): 13 min on 32 vCPUs (AMD EPYC).", "r²SCAN relaxation in a fixed cell, 4 runs (4 k-points, spin-polarised, cell with vacuum): from 2.4 min (114 atoms, 10 steps) to 8.4 min (228 atoms, 8 steps) on 16 vCPUs, summing to 22 min.", "r²SCAN single point with band energies, 4 runs (spin-polarised): from 35 s (114 atoms, 8 k-points, bands at 1 k-point) to 37 min (228 atoms, 9 k-points, bands at 14 k-points, cell with vacuum) on 16 vCPUs, summing to 49 min.", "HSE06 single point with band energies (114 atoms, 4 k-points, bands at 2 k-points, spin-polarised): 2.6 min on 32 vCPUs (AMD EPYC).", "HSE06 single point, 2 runs (114 atoms, 4 k-points, spin-polarised, cell with vacuum): 8.6 to 9.5 min each on 16 vCPUs (Intel Xeon).", "Together these used 53 vCPU-hours.", "These runs were for 2 cuts of its faces together."]}}